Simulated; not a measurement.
{"formula": "Sr7CaMn5Ti3O24", "space_group": "Cm", "property": "electric field gradients and quadrupole couplings", "method": {"name": "r²SCAN+U (U = 1.7 eV on Mn and 1.4 eV on Ti)", "program": "dft", "known_error": "In our tests on 74 crystals, none a known magnet or with a U, 83 quadrupole couplings lay typically 10% from the measured ones, but small ones can be far off, and in four salts with nearly degenerate d orbitals Fe's Mössbauer splittings were mostly 1.6 to 3 times too large."}, "notes": ["The gradients are for atoms at rest. Vzz is the tensor's principal value of largest size. A coupling is the size of eQVzz/h, for the isotope's tabulated quadrupole moment Q (Stone, IAEA, INDC(NDS)-0833, 2021). A site's number counts its element's sites in the structure's order.", "The gradients are those of the magnetic state, whose order, uneven filling of the orbitals or slight distortion can give a site a gradient or an asymmetry that the structure's symmetry forbids. Where it makes a site's atoms differ, the largest is given. An NQR line leaves out the hyperfine field of that order, which would split it.", "The remaining notes are on the crystal's structure and ground state.", "In our tests on oxides, the gap in r²SCAN with a U missed measured ones by 0.5 eV on average, and was about as often too wide as too narrow.", "r²SCAN+U can choose the wrong magnetic order, or give one to a crystal that really has none."], "caution": "The crystal's structure or ground state is in some doubt; see the notes after the results.", "structure": {"cell": {"a": 10.866, "b": 10.842, "c": 7.648, "beta": 90.02}, "sites": [["Sr", "2a", 0, 0, 0], ["Sr", "2a", 0.0002, 0, 0.4923], ["Sr", "2a", 0.4961, 0, 0.0009], ["Sr", "4b", 0.2487, 0.2481, 0.0004], ["Sr", "4b", 0.2484, 0.2486, 0.4928], ["Ca", "2a", 0.4959, 0, 0.4879], ["Mn", "2a", 0.2491, 0, 0.2473], ["Mn", "2a", 0.2489, 0, 0.7458], ["Mn", "2a", 0.7476, 0, 0.2474], ["Mn", "4b", 0.4982, 0.2492, 0.2473], ["Ti", "2a", 0.7476, 0, 0.7449], ["Ti", "4b", 0.498, 0.2487, 0.7451], ["O", "2a", 0.2391, 0, 0.9984], ["O", "2a", 0.2647, 0, 0.4958], ["O", "2a", 0.7639, 0, 0.4916], ["O", "2a", 0.7327, 0, 1.0024], ["O", "4b", 0.1204, 0.3774, 0.2693], ["O", "4b", 0.1215, 0.3762, 0.7291], ["O", "4b", 0.1242, 0.125, 0.2577], ["O", "4b", 0.1257, 0.1231, 0.7367], ["O", "4b", 0.3717, 0.1226, 0.7554], ["O", "4b", 0.3727, 0.3743, 0.2305], ["O", "4b", 0.3729, 0.3742, 0.7606], ["O", "4b", 0.3741, 0.1239, 0.2387], ["O", "4b", 0.4865, 0.252, 0.4918], ["O", "4b", 0.5104, 0.2464, 1.0021]], "relaxed_in": "r²SCAN+U (U = 1.7 eV on Mn and 1.4 eV on Ti)", "starting_structure": "a calculated one from the Materials Project"}, "values": {"sites": {"Sr1": {"Vzz_1e21_V_per_m2": -1.14, "asymmetry": 0.42, "isotope": "87Sr", "quadrupole_coupling_size_MHz": 8.4, "highest_NQR_line_MHz": 1.38}, "Sr2": {"Vzz_1e21_V_per_m2": 0.88, "asymmetry": 0.51, "isotope": "87Sr", "quadrupole_coupling_size_MHz": 6.51, "highest_NQR_line_MHz": 1.06}, "Sr3": {"Vzz_1e21_V_per_m2": 0.98, "asymmetry": 0.68, "isotope": "87Sr", "quadrupole_coupling_size_MHz": 7.22, "highest_NQR_line_MHz": 1.16}, "Sr4": {"Vzz_1e21_V_per_m2": -1.46, "asymmetry": 0.24, "isotope": "87Sr", "quadrupole_coupling_size_MHz": 10.8, "highest_NQR_line_MHz": 1.79}, "Sr5": {"Vzz_1e21_V_per_m2": -1.14, "asymmetry": 0.38, "isotope": "87Sr", "quadrupole_coupling_size_MHz": 8.41, "highest_NQR_line_MHz": 1.38}, "Ca": {"Vzz_1e21_V_per_m2": -0.89, "asymmetry": 0.27, "isotope": "43Ca", "quadrupole_coupling_size_MHz": 0.882, "highest_NQR_line_MHz": 0.187}, "Mn1": {"Vzz_1e21_V_per_m2": -0.87, "asymmetry": 0.02, "Vzz_axis": "towards a neighbouring O", "isotope": "55Mn", "quadrupole_coupling_size_MHz": 6.95, "highest_NQR_line_MHz": 2.08}, "Mn2": {"Vzz_1e21_V_per_m2": 4.08, "asymmetry": 0.0, "Vzz_axis": "along c (towards a neighbouring O)", "isotope": "55Mn", "quadrupole_coupling_size_MHz": 32.6, "highest_NQR_line_MHz": 9.77}, "Mn3": {"Vzz_1e21_V_per_m2": -4.61, "asymmetry": 0.05, "Vzz_axis": "towards a neighbouring O", "isotope": "55Mn", "quadrupole_coupling_size_MHz": 36.8, "highest_NQR_line_MHz": 11.0}, "Mn4": {"Vzz_1e21_V_per_m2": -4.39, "asymmetry": 0.22, "Vzz_axis": "along c (towards a neighbouring O)", "isotope": "55Mn", "quadrupole_coupling_size_MHz": 35.0, "highest_NQR_line_MHz": 10.4}, "Ti1": {"Vzz_1e21_V_per_m2": 3.33, "asymmetry": 0.16, "isotope": "49Ti", "quadrupole_coupling_size_MHz": 19.9, "highest_NQR_line_MHz": 4.25}, "Ti2": {"Vzz_1e21_V_per_m2": -3.63, "asymmetry": 0.13, "isotope": "49Ti", "quadrupole_coupling_size_MHz": 21.7, "highest_NQR_line_MHz": 4.64}, "O1": {"Vzz_1e21_V_per_m2": 12.6, "asymmetry": 0.0, "isotope": "17O", "quadrupole_coupling_size_MHz": 7.81, "highest_NQR_line_MHz": 2.34}, "O2": {"Vzz_1e21_V_per_m2": 12.3, "asymmetry": 0.1, "isotope": "17O", "quadrupole_coupling_size_MHz": 7.64, "highest_NQR_line_MHz": 2.29}, "O3": {"Vzz_1e21_V_per_m2": 7.43, "asymmetry": 0.04, "isotope": "17O", "quadrupole_coupling_size_MHz": 4.6, "highest_NQR_line_MHz": 1.38}, "O4": {"Vzz_1e21_V_per_m2": 7.53, "asymmetry": 0.07, "isotope": "17O", "quadrupole_coupling_size_MHz": 4.66, "highest_NQR_line_MHz": 1.4}, "O5": {"Vzz_1e21_V_per_m2": 12.5, "asymmetry": 0.09, "isotope": "17O", "quadrupole_coupling_size_MHz": 7.72, "highest_NQR_line_MHz": 2.31}, "O6": {"Vzz_1e21_V_per_m2": 1.36, "asymmetry": 0.63, "isotope": "17O", "quadrupole_coupling_size_MHz": 0.841, "highest_NQR_line_MHz": 0.237}, "O7": {"Vzz_1e21_V_per_m2": 12.7, "asymmetry": 0.03, "isotope": "17O", "quadrupole_coupling_size_MHz": 7.89, "highest_NQR_line_MHz": 2.37}, "O8": {"Vzz_1e21_V_per_m2": 7.5, "asymmetry": 0.11, "isotope": "17O", "quadrupole_coupling_size_MHz": 4.64, "highest_NQR_line_MHz": 1.39}, "O9": {"Vzz_1e21_V_per_m2": 7.32, "asymmetry": 0.12, "isotope": "17O", "quadrupole_coupling_size_MHz": 4.53, "highest_NQR_line_MHz": 1.36}, "O10": {"Vzz_1e21_V_per_m2": 12.7, "asymmetry": 0.06, "isotope": "17O", "quadrupole_coupling_size_MHz": 7.85, "highest_NQR_line_MHz": 2.35}, "O11": {"Vzz_1e21_V_per_m2": 1.56, "asymmetry": 0.21, "isotope": "17O", "quadrupole_coupling_size_MHz": 0.965, "highest_NQR_line_MHz": 0.287}, "O12": {"Vzz_1e21_V_per_m2": 12.8, "asymmetry": 0.05, "isotope": "17O", "quadrupole_coupling_size_MHz": 7.93, "highest_NQR_line_MHz": 2.38}, "O13": {"Vzz_1e21_V_per_m2": 7.34, "asymmetry": 0.11, "isotope": "17O", "quadrupole_coupling_size_MHz": 4.54, "highest_NQR_line_MHz": 1.36}, "O14": {"Vzz_1e21_V_per_m2": 7.56, "asymmetry": 0.03, "isotope": "17O", "quadrupole_coupling_size_MHz": 4.68, "highest_NQR_line_MHz": 1.4}}}, "ground_state": {"method": "r²SCAN+U", "program": "dft", "energy_above_hull_meV_per_atom": 27, "magnetic_order": "ferrimagnetic", "kind_of_order_is_decided_in_this_method": false}, "notes_on_the_results": {"notes": ["By Löwdin's projections, Mn2's d orbitals hold 4.97 electrons, and dxy + dx²−y² − (dxz + dyz)/2 − dz² is +0.04, with z along the axis of Vzz; Mn3's d orbitals hold 4.97 electrons, and dxy + dx²−y² − (dxz + dyz)/2 − dz² is −0.04, with z along the axis of Vzz; Mn4's d orbitals hold 4.97 electrons, and dxy + dx²−y² − (dxz + dyz)/2 − dz² is −0.04, with z along the axis of Vzz. These counts move charge from anions to cations, so they compare only between sites with like neighbours, and to about 0.03 electron. A positive imbalance makes Vzz more positive, but uneven p orbitals, which aren't counted, often outweigh it.", "The remaining notes are on the crystal's structure and ground state.", "The magnetic order is undecided, since the lowest states are too close to rank with confidence.", "In rougher runs, whose k-points may differ, another magnetic order lies only 1.5 meV per Mn above the one that is given, and has a gap in r²SCAN+U that is about 0.3 eV narrower."]}, "run_times": {"this_property": ["r²SCAN+U single point with electric field gradients (40 atoms, 96 k-points, spin-polarised): 1.9 min on 16 vCPUs (AMD EPYC).", "r²SCAN+U single point (40 atoms, 96 k-points, spin-polarised): 2.5 min on 16 vCPUs (AMD EPYC).", "Together these used 71 vCPU-minutes."]}}